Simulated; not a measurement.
{"material": "amorphous SiO₂/largely crystalline HfO₂ with an oxide layer of 75% Ho and 25% Gd", "family": "dipole layers between amorphous silica and largely crystalline hafnia", "design": {"dopant": "Ho", "codopant": "Gd", "share": 25}, "added_cations_1e14_per_cm2": {"Gd": 1.81, "Ho": 5.44}, "method": "Learned potentials made this structure. NEP89 quenched the two films, and PET-MAD relaxed them, and then, with every mass set to 25 u, melted the middle of the stack at 5000 K, held it at 3200 K for 4.5 ps, cooled it to 1400 K in 9 ps and then to 100 K, and relaxed it. r²SCAN in VASP at 420 eV (PAW, Γ point, dipole correction) then relaxed it for up to 12 steps, towards 0.12 eV/Å. Atoms tagged 0 stayed where the potentials put them, and those tagged 2 moved as one body. A threshold shift is the vacuum step of a blank, which is the same stack with a layer of HfO₂, less this stack's. The learned potential is poor for open 4f shells, so it melted Y in place of Gd, and only the DFT relaxation tells the two apart. There Gd is trivalent, with its 4f electrons held in the core, so their levels are left out of the gap. The learned potential is poor for open 4f shells, so it melted Y in place of Ho, and only the DFT relaxation tells the two apart. There Ho is trivalent, with its 4f electrons held in the core, so their levels are left out of the gap. Our DFT code has no PAW file of Eu, Gd or Yb with 4f in the core, so VASP calculated these cells. The undoped ones are our DFT code's.", "check_against_measurements": "This method missed its check: for six elements, differences between mean shifts were 0.32 V off, where 0.25 was allowed and predicting no change gives 0.44. That supports a large change's direction, and not its size. The other quantities are unchecked. Measured with Gd alone, in other stacks: about −0.35 V from a cap of unknown dose, though +0.11 V without the gate's silicon overlayer (Caraveo-Frescas et al., Applied Physics Letters, 2012). No measured shift was compared for Ho.", "limits": "There is no silicon channel, gate metal or fixed charge, and the layer was put at the interface by hand. The potentials have no explicit long-range electrostatics. PET-MAD's energies favour large dipoles more than r²SCAN's do, so it probably exaggerates differences between layers. The slab's free faces can set its gap. The melt's height is fixed by an assumed volume for each oxide, which the added thickness mostly repeats.", "note": "This is one small glass. Its step scatters from glass to glass by 0.6 to 1.2 V, depending on the layer, so only the mean of many is a prediction. A state's shares are of its weight inside VASP's PAW spheres, and another division would give other shares.", "caution": "Some of these results are doubtful; see the notes after them.", "zero_of_the_shifts": "The blank only adds HfO₂ to HfO₂, which should shift nothing, yet its vacuum step lies 0.26 ± 0.05 V from that of the stack with no layer, for an unknown cause. So the zero of these shifts is unsure by about that much, and those from the blank were mostly more negative than the measured ones. This layer's mean shift is negative from the blank and positive from the stack with no layer, so the calculation doesn't show which way it moves a threshold.", "threshold_shift_of_all_cells_V": {"mean": -0.245, "standard_error": 0.076, "cells": 127, "mean_from_the_stack_with_no_layer": 0.015}, "r2SCAN": {"vacuum_step_hafnia_less_silica_eV": -1.722, "slab_gap_eV": 4.041, "highest_filled_state_shares": {"O": 0.98, "Si": 0.0, "Hf": 0.0, "Gd": 0.0, "Ho": 0.01}, "lowest_empty_state_shares": {"O": 0.14, "Si": 0.0, "Hf": 0.85, "Gd": 0.0, "Ho": 0.01}, "threshold_shift_V": -0.281, "largest_force_left_eV_per_angstrom": 0.087, "dopants": {"Gd": {"effective_coordination_number": 5.89, "oxygen_bond_angstrom": 2.339, "share_of_its_oxygens_on_Si": 0.42, "share_of_its_oxygens_on_Hf": 0.58}, "Ho": {"effective_coordination_number": 5.0, "oxygen_bond_angstrom": 2.216, "share_of_its_oxygens_on_Si": 0.54, "share_of_its_oxygens_on_Hf": 0.46}}, "Si_O_Si_bridges": 40, "oxygens_on_one_Si": 16, "O_O_bonds": 0}, "structure_from_the_learned_potentials": {"cell_angstrom": [10.5, 10.5, 30.0], "elements": "O O Si O Si Si Si O O O O Si O O O O O O O Si O Si O Si O Si Si O O Si O Si O O O O O Si O O Si O Si Si O O Si O O O O Si Si O O O Si O Si O O O O O O O O Si O Si Si O Hf O O Hf O Hf O O Hf O Hf O O O O O Hf Hf O O Hf O O O O Hf O O Hf O O O O O O O Hf Hf O O O O Hf O Hf O Hf Hf O O Hf Hf Hf O O Hf O O Hf O Hf O O O O Hf O Hf O O O O Gd Ho O Ho O O Gd O O O O Ho O Ho O Ho O O Ho O", "tags": "01110001101101101001010101101101101111000100010111111011000110001001110122111111122221211221121121211211112212212122222112221121222221112211212111111111111111111111", "positions_angstrom": [[1.367, 3.552, 9.404], [2.628, 4.711, 11.678], [6.935, 4.822, 9.958], [4.405, 5.801, 13.136], [2.68, 0.043, 7.609], [1.785, 3.06, 7.908], [7.221, 2.867, 6.293], [9.134, 2.795, 16.171], [8.846, 9.21, 11.478], [1.906, 1.447, 7.841], [5.933, 7.885, 12.592], [5.054, 9.224, 12.202], [5.672, 4.278, 8.996], [10.124, 8.476, 14.541], [4.475, 10.051, 13.465], [3.459, 10.0, 8.955], [3.18, 6.366, 19.071], [0.466, 3.497, 6.983], [2.461, 7.602, 8.935], [3.594, 2.567, 17.587], [6.526, 1.433, 5.892], [0.9, 7.819, 13.732], [8.234, 2.994, 7.645], [7.682, 10.2, 10.821], [9.153, 5.465, 6.915], [5.866, 6.221, 12.647], [8.474, 4.073, 15.368], [6.089, 9.77, 7.126], [8.272, 1.155, 10.648], [8.086, 2.44, 11.62], [8.081, 5.749, 9.233], [0.028, 9.362, 11.263], [0.046, 4.682, 11.54], [5.876, 3.805, 6.506], [0.831, 8.306, 12.165], [8.94, 6.566, 12.419], [6.224, 5.647, 11.183], [1.378, 3.874, 11.042], [10.291, 7.312, 8.228], [7.688, 7.738, 7.703], [4.943, 3.433, 7.816], [0.694, 1.432, 14.254], [8.811, 6.591, 8.036], [9.366, 3.856, 6.763], [3.839, 0.305, 6.461], [3.97, 8.686, 11.099], [5.399, 0.698, 6.858], [1.461, 2.497, 11.874], [4.899, 2.269, 16.762], [6.838, 2.274, 12.561], [6.314, 10.139, 11.688], [2.741, 4.758, 16.138], [9.983, 5.453, 12.872], [5.242, 8.067, 8.916], [9.34, 4.526, 14.087], [2.561, 4.757, 14.55], [3.756, 8.474, 9.487], [8.5, 3.417, 5.373], [6.584, 8.789, 8.293], [7.848, 3.681, 10.623], [4.247, 5.129, 16.666], [1.533, 9.385, 7.312], [3.312, 3.668, 7.606], [7.314, 9.8, 9.342], [9.432, 2.406, 12.518], [0.505, 9.265, 9.705], [5.182, 1.82, 8.048], [0.356, 1.655, 12.703], [0.704, 6.218, 13.625], [3.38, 4.529, 13.135], [1.046, 8.33, 8.491], [0.34, 0.287, 11.861], [8.438, 9.637, 23.092], [4.94, 0.572, 24.62], [1.177, 10.221, 17.068], [1.393, 0.005, 19.196], [1.493, 1.539, 20.63], [6.68, 9.336, 16.715], [8.41, 9.345, 20.958], [5.003, 9.31, 20.929], [10.212, 2.778, 20.445], [10.185, 5.505, 22.811], [1.433, 4.386, 23.096], [3.188, 0.249, 22.808], [3.186, 5.496, 22.802], [10.252, 6.801, 18.598], [10.188, 0.254, 22.8], [4.853, 1.567, 20.592], [1.274, 5.5, 19.012], [6.687, 6.972, 24.193], [1.435, 0.571, 24.621], [6.606, 0.406, 15.475], [4.899, 10.471, 19.238], [1.433, 3.013, 24.571], [3.115, 9.306, 19.171], [8.486, 1.602, 20.712], [4.932, 3.014, 24.574], [4.92, 5.326, 19.21], [3.185, 2.97, 22.614], [7.998, 7.944, 16.029], [6.712, 2.723, 20.489], [8.434, 5.825, 24.627], [1.351, 9.335, 20.963], [1.539, 4.121, 20.837], [1.325, 6.812, 20.668], [5.412, 8.044, 15.682], [10.186, 8.228, 22.614], [6.686, 8.226, 22.61], [6.674, 7.893, 20.473], [10.187, 6.975, 24.199], [4.937, 5.823, 24.616], [3.524, 3.72, 18.788], [10.188, 2.978, 22.613], [8.405, 4.074, 20.886], [3.188, 6.97, 24.189], [3.187, 8.222, 22.606], [10.188, 1.721, 24.194], [6.688, 0.253, 22.803], [6.688, 1.719, 24.198], [3.154, 2.688, 20.574], [6.741, 9.212, 18.909], [8.438, 0.571, 24.62], [1.437, 9.636, 23.092], [3.187, 1.719, 24.199], [10.13, 7.915, 20.518], [4.952, 4.12, 20.934], [8.436, 8.266, 24.566], [3.142, 7.845, 20.538], [4.936, 8.264, 24.564], [8.439, 3.013, 24.568], [4.936, 4.381, 23.096], [6.688, 5.501, 22.804], [8.437, 4.388, 23.098], [10.224, 1.364, 18.843], [4.995, 6.777, 20.709], [10.163, 9.296, 19.043], [1.439, 8.265, 24.565], [4.938, 9.635, 23.092], [8.517, 10.369, 17.242], [8.512, 0.115, 19.326], [1.439, 5.824, 24.622], [8.279, 5.222, 16.528], [6.682, 2.974, 22.617], [8.379, 6.83, 20.498], [6.201, 6.012, 16.023], [7.1, 2.048, 16.913], [3.112, 1.334, 18.584], [8.403, 5.32, 18.828], [6.914, 3.532, 15.2], [6.853, 6.054, 13.92], [10.021, 8.579, 16.816], [1.605, 5.482, 17.002], [6.584, 3.865, 18.803], [4.078, 3.12, 13.304], [10.287, 4.081, 18.917], [3.714, 9.296, 15.435], [2.401, 3.058, 16.561], [8.102, 7.961, 13.697], [6.725, 1.209, 18.951], [0.477, 1.698, 16.32], [4.812, 10.02, 17.291], [6.406, 6.51, 18.5], [5.541, 1.837, 14.03], [2.199, 8.159, 14.585]]}, "structure_after_r2SCAN": {"cell_angstrom": [10.5, 10.5, 30.0], "elements": "O O Si O Si Si Si O O O O Si O O O O O O O Si O Si O Si O Si Si O O Si O Si O O O O O Si O O Si O Si Si O O Si O O O O Si Si O O O Si O Si O O O O O O O O Si O Si Si O Hf O O Hf O Hf O O Hf O Hf O O O O O Hf Hf O O Hf O O O O Hf O O Hf O O O O O O O Hf Hf O O O O Hf O Hf O Hf Hf O O Hf Hf Hf O O Hf O O Hf O Hf O O O O Hf O Hf O O O O Gd Ho O Ho O O Gd O O O O Ho O Ho O Ho O O Ho O", "tags": "01110001101101101001010101101101101111000100010111111011000110001001110122111111122221211221121121211211112212212122222112221121222221112211212111111111111111111111", "positions_angstrom": [[1.367, 3.552, 9.404], [2.619, 4.729, 11.57], [6.93, 4.824, 9.943], [4.396, 5.718, 13.128], [2.68, 0.043, 7.609], [1.785, 3.06, 7.908], [7.221, 2.867, 6.293], [9.003, 2.595, 15.938], [8.848, 9.245, 11.475], [1.906, 1.447, 7.841], [5.856, 7.855, 12.557], [5.012, 9.203, 12.182], [5.672, 4.278, 8.996], [10.07, 8.392, 14.306], [4.369, 10.002, 13.432], [3.459, 10.0, 8.955], [3.116, 6.017, 18.792], [0.466, 3.497, 6.983], [2.461, 7.602, 8.935], [3.519, 2.278, 17.255], [6.526, 1.433, 5.892], [0.853, 7.656, 13.585], [8.234, 2.994, 7.645], [7.665, 10.222, 10.815], [9.153, 5.465, 6.915], [5.809, 6.194, 12.557], [8.385, 3.927, 15.183], [6.089, 9.77, 7.126], [8.236, 1.176, 10.584], [8.115, 2.42, 11.618], [8.081, 5.749, 9.233], [0.041, 9.31, 11.247], [0.012, 4.601, 11.442], [5.876, 3.805, 6.506], [0.821, 8.138, 12.024], [8.922, 6.514, 12.228], [6.142, 5.69, 11.08], [1.375, 3.847, 11.005], [10.291, 7.312, 8.228], [7.688, 7.738, 7.703], [4.943, 3.433, 7.816], [0.758, 1.366, 14.198], [8.811, 6.591, 8.036], [9.366, 3.856, 6.763], [3.839, 0.305, 6.461], [3.926, 8.682, 11.091], [5.399, 0.698, 6.858], [1.518, 2.471, 11.837], [4.76, 2.04, 16.307], [6.935, 2.176, 12.624], [6.298, 10.116, 11.705], [2.663, 4.529, 15.928], [9.886, 5.355, 12.739], [5.242, 8.067, 8.916], [9.18, 4.384, 13.864], [2.508, 4.525, 14.343], [3.756, 8.474, 9.487], [8.5, 3.417, 5.373], [6.584, 8.789, 8.293], [7.809, 3.709, 10.698], [4.171, 4.876, 16.471], [1.533, 9.385, 7.312], [3.312, 3.668, 7.606], [7.314, 9.8, 9.342], [9.508, 2.302, 12.423], [0.505, 9.265, 9.705], [5.182, 1.82, 8.048], [0.435, 1.59, 12.65], [0.584, 6.065, 13.583], [3.399, 4.427, 12.976], [1.046, 8.33, 8.491], [0.472, 0.186, 11.876], [8.401, 9.256, 22.726], [4.903, 0.192, 24.254], [1.196, 9.961, 16.785], [1.385, -0.33, 18.871], [1.463, 1.192, 20.3], [6.626, 9.186, 16.399], [8.362, 9.005, 20.605], [4.964, 8.948, 20.596], [10.179, 2.431, 20.104], [10.148, 5.124, 22.445], [1.396, 4.005, 22.73], [3.151, -0.132, 22.442], [3.149, 5.115, 22.436], [10.181, 6.48, 18.335], [10.151, -0.127, 22.434], [4.812, 1.233, 20.273], [1.204, 5.189, 18.737], [6.651, 6.591, 23.827], [1.399, 0.19, 24.255], [6.652, 0.252, 15.195], [4.882, 10.165, 18.958], [1.396, 2.632, 24.205], [3.116, 8.977, 18.808], [8.456, 1.275, 20.373], [4.896, 2.634, 24.209], [4.867, 5.01, 18.903], [3.148, 2.59, 22.248], [7.887, 7.765, 15.714], [6.678, 2.402, 20.146], [8.398, 5.444, 24.261], [1.355, 8.977, 20.613], [1.508, 3.767, 20.491], [1.266, 6.48, 20.359], [5.24, 7.899, 15.552], [10.149, 7.847, 22.248], [6.65, 7.845, 22.244], [6.614, 7.542, 20.104], [10.15, 6.594, 23.833], [4.9, 5.442, 24.25], [3.545, 3.385, 18.49], [10.151, 2.597, 22.247], [8.362, 3.727, 20.54], [3.151, 6.589, 23.823], [3.15, 7.841, 22.24], [10.151, 1.34, 23.828], [6.652, -0.128, 22.437], [6.651, 1.338, 23.832], [3.111, 2.342, 20.229], [6.681, 8.92, 18.569], [8.401, 0.19, 24.254], [1.4, 9.255, 22.726], [3.15, 1.338, 23.833], [10.073, 7.583, 20.179], [4.928, 3.775, 20.596], [8.399, 7.886, 24.2], [3.094, 7.511, 20.194], [4.899, 7.883, 24.198], [8.402, 2.632, 24.202], [4.899, 4.001, 22.73], [6.651, 5.12, 22.438], [8.4, 4.007, 22.732], [10.2, 1.045, 18.533], [4.937, 6.441, 20.392], [10.144, 9.003, 18.746], [1.402, 7.884, 24.199], [4.901, 9.255, 22.726], [8.52, 10.091, 16.959], [8.477, -0.203, 19.003], [1.402, 5.443, 24.256], [8.294, 5.099, 16.32], [6.645, 2.593, 22.251], [8.33, 6.506, 20.186], [6.131, 5.855, 15.799], [6.972, 1.884, 16.65], [3.06, 1.044, 18.261], [8.366, 5.007, 18.551], [6.788, 3.479, 15.091], [6.883, 5.999, 13.732], [9.96, 8.259, 16.544], [1.521, 5.29, 16.746], [6.544, 3.546, 18.458], [4.149, 3.04, 13.0], [10.248, 3.749, 18.595], [3.543, 9.181, 15.358], [2.262, 2.849, 16.36], [8.073, 7.912, 13.468], [6.691, 0.913, 18.643], [0.336, 1.48, 16.209], [4.824, 9.969, 17.002], [6.376, 6.213, 18.274], [5.428, 1.663, 13.85], [2.139, 7.964, 14.462]]}, "notes_on_the_results": {"known_limit": "Where our DFT code holds a lanthanide's 4f shell in the core, it uses pslibrary's PAW files with an added f projector. That projector was set by agreement with VASP, so a repeat in VASP isn't wholly independent. "}, "run_times": ["melt and quench of 2 cells with the learned potential PET-MAD, 64 runs (164 atoms): 2,476 to 5,236 s each on 4 vCPUs (AMD EPYC, Intel Xeon).", "r²SCAN relaxation in VASP, 128 runs (164 atoms): 1,748 to 6,874 s each on 16 vCPUs (AMD EPYC, Intel Xeon).", "HSE06 single point in VASP, 4 runs (164 atoms): 1,313 to 2,103 s each on 16 vCPUs (AMD EPYC, Intel Xeon)."]}